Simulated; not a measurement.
{"formula": "C6H7BrO3", "space_group": "P2_12_12_1", "property": "point defect", "of": {"defect": "H vacancy", "site_is_one_of": [["H", "4a", 0.0653, 0.9589, 0.6573], ["H", "4a", 0.0922, 0.2513, 0.3917], ["H", "4a", 0.0552, 0.3065, 0.6779], ["H", "4a", 0.1363, 0.8533, 0.23], ["H", "4a", 0.1842, 0.2231, 0.1806], ["H", "4a", 0.1672, 0.3969, 0.9949], ["H", "4a", 0.1613, 0.6483, 0.0226]]}, "method": {"name": "DD-RSH-CAM supercell at one k-point, with the atoms held where r²SCAN+rVV10 left them after a search in PBEsol, and corrected for its size", "program": "VASP 6.6.1, with our DFT code for the band gap and the permittivities, and pydefect 0.10.1 for the correction"}, "notes": ["The remaining notes are on the crystal's structure and ground state.", "In a crystal of molecules, the gap in r²SCAN+rVV10 was typically 35 to 45% narrower than by G₀W₀ in our tests."], "caution": "Some of these results are doubtful; see the notes after them.", "values": {"host_band_gap_eV": 7.3, "stable_charges": [1, 0, -1], "further_charges_may_be_stable": true, "transition_levels": [{"charges": "+1/0", "above_valence_band_eV": 1.05, "below_conduction_band_eV": 6.25}, {"charges": "0/-1", "above_valence_band_eV": 4.64, "below_conduction_band_eV": 2.66}]}, "structure": {"cell": {"a": 6.341, "b": 8.372, "c": 12.366}, "sites": [["C", "4a", 0.0235, 0.1794, 0.1755], ["C", "4a", 0.0422, 0.5949, 0.4089], ["C", "4a", 0.1025, 0.4437, 0.8282], ["C", "4a", 0.1147, 0.7229, 0.2307], ["C", "4a", 0.1725, 0.3553, 0.7331], ["C", "4a", 0.2374, 0.4643, 0.9278], ["H", "4a", 0.0653, 0.9589, 0.6573], ["H", "4a", 0.0922, 0.2513, 0.3917], ["H", "4a", 0.0552, 0.3065, 0.6779], ["H", "4a", 0.1363, 0.8533, 0.23], ["H", "4a", 0.1842, 0.2231, 0.1806], ["H", "4a", 0.1672, 0.3969, 0.9949], ["H", "4a", 0.1613, 0.6483, 0.0226], ["O", "4a", 0.0158, 0.6733, 0.132], ["O", "4a", 0.1795, 0.5268, 0.7352], ["O", "4a", 0.2369, 0.6296, 0.9536], ["Br", "4a", 0.1533, 0.0412, 0.9791]], "relaxed_in": "r²SCAN+rVV10", "starting_structure": "a measured one from the Crystallography Open Database"}, "ground_state": {"method": "r²SCAN+rVV10", "program": "our DFT code", "energy_above_hull_meV_per_atom": 347, "magnetic_order": "none"}, "notes_on_the_results": {"notes": ["Charges from +3 to −1 were calculated, in a supercell of 136 atoms whose images lie 10.5 Å apart. There, at one mean-value k-point, away from Γ, VASP relaxed ten defect structures with PBEsol, and then, with r²SCAN+rVV10, the best at each charge that the defect held. A relaxation stops, often at its first step in the second functional, once it is predicted to gain under 4 meV more in the first or 8 meV in the second, and that gain is counted. One that runs out of steps may have up to 50 meV left. The size correction (after Kumagai and Oba) uses a static permittivity of 3.1 to 4.1 by axis. Of the seven sites that H has, only three were calculated.", "VASP then ran DD-RSH-CAM on three of the defect's structures and on the perfect cell, with the atoms held. Those are the states that were stable in r²SCAN or might become so, and the hybrid hasn't tested any other charge. The valence-band top is the perfect cell's highest level, moved by r²SCAN's step from its k-point to the true top, and the gap of 7.3 eV is DD-RSH-CAM's by our DFT code. DD-RSH-CAM's share of exact exchange falls from 100% at short range to 36% at long range, which is the inverse of the crystal's electronic permittivity, and is half way between at 0.4 Å.", "As the Fermi level rises through the gap, the defect's charge seems to go from +1 to 0, then −1. (+1/0) lies 1.05 eV above the valence-band top and 6.25 eV below the conduction-band bottom. (0/−1) lies 4.64 eV above the valence-band top and 2.66 eV below the conduction-band bottom.", "Counting from the valence-band top, the study from r²SCAN+rVV10's energies, in HSE06's gap of 5.4 eV, has (+1/0) at 0.29 eV; (0/−1) at 3.32 eV. That puts (+1/0) 5.07 eV and (0/−1) 2.05 eV below HSE06's conduction-band bottom.", "At a charge of +1, its nearest C (at first 1.08 Å away) moves about 0.3 Å outwards. At a charge of 0, with one unpaired electron and 70% of the atoms' spin on one C, its nearest C (at first 1.08 Å away) moves about 0.05 Å outwards. At a charge of −1, its nearest C (at first 1.08 Å away) moves about 0.05 Å inwards.", "At a charge of +1, DD-RSH-CAM leaves a force of 0.9 eV/Å, net of any in the perfect cell, on an atom, so that state might gain up to some tenths of an eV by relaxing.", "It didn't settle on every site, so a lower one may have been missed.", "The study in r²SCAN has these doubts, which the hybrid hasn't tested. A separate search, for the crystal's doping limits, found this defect lower, with a formation energy at the valence-band top of 3.66 eV at a charge of −1, though perhaps on another site. So a stable charge or a level may be missing or wrong here.", "In the study in r²SCAN, the last hole at a charge of +1 is bound hardly more deeply, if at all, than one that traps itself in the perfect crystal, which gains perhaps 0.21 eV with its self-interaction avoided. So it may belong or pass to the host, and that charge may not be stable. In our tests on nine oxides of Zn, Cd or main-group metals, DD-RSH-CAM's gap was always wider than the measured one, by 0.7 eV on average. So this gap may be too wide, and levels may lie nearer one edge or both than is given.", "The remaining notes are on the crystal's structure and ground state.", "Its volume ends 5% smaller than in the measured structure from which it began. The calculation leaves out thermal and zero-point expansion."], "on_the_method": {"known_error": "This sort of defect wasn't checked systematically, but donors' levels deeper than 0.1 eV were 0.4 eV from measured ones on average, and anion vacancies' 0.2 eV."}}, "run_times": {"this_property": ["Our DFT code, r²SCAN DFPT permittivity and Born charges with their ground state (68 atoms, 18 k-points, further k-points of its own for the field's response): 32 s on 16 vCPUs (Intel Xeon).", "Our DFT code, RPA@r²SCAN dielectric matrix at one q-point with its ground state (68 atoms, 2 k-points, 2,738 empty bands, 100 eV screening cutoff): 4.9 min on 16 vCPUs (Intel Xeon).", "Our DFT code, DD-RSH-CAM single point (68 atoms, 12 k-points): 1.8 min on 32 vCPUs (Intel Xeon).", "Our DFT code, r²SCAN single point, 2 runs (68 atoms): 13 s (18 k-points) and 17 s (72 k-points) on 16 vCPUs.", "Our DFT code, r²SCAN single point with band energies, 3 runs (68 atoms): from 9 s (18 k-points, bands at 4 k-points) to 26 s (18 k-points, bands at 36 k-points) on 16 vCPUs (AMD EPYC), summing to 53 s.", "Our DFT code, HSE06 single point (68 atoms, 12 k-points): 82 s on 32 vCPUs (Intel Xeon).", "Our DFT code, r²SCAN DFPT Γ-point phonons, permittivity and Born charges with their ground state (68 atoms, 18 k-points, further k-points of its own for the field's response): 2.6 min on 16 vCPUs (AMD EPYC).", "pydefect, finite-size charge corrections, 9 runs: 2 to 4 s each on 4 vCPUs, summing to 22 s.", "Its runs, timed or not, include those on the perfect crystal, and the semilocal search for the defect's structures."]}}